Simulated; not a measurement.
{"title": "A matched pair for the selective deposition of HfO₂: Hf(NO₃)₄, with AcOH as the inhibitor, on Cu(111) and on HfO₂", "precursor": "Hf(NO₃)₄ [tetrakis(nitrato)hafnium]", "inhibitor": "AcOH [acetic acid]", "co-reactant": "H₂O [water]", "series": ["Selective deposition: each precursor, after AcOH [acetic acid], on two surfaces. The first is bare Cu(111), and the second is amorphous HfO₂ with 6.7 OH per nm²", "Selective deposition: Hf(NO₃)₄ [tetrakis(nitrato)hafnium], after each inhibitor, on two surfaces. The first is bare Cu(111), and the second is amorphous HfO₂ with 6.7 OH per nm²"], "method": "Plane-wave PAW DFT, on periodic slabs. Learned potentials quenched any glass and proposed the poses and paths, and r²SCAN+rVV10 refined the lowest, so it gives the structures, bond lengths and charges. The other functionals' energies are single points on those structures, with hybrids only where the slab has a gap. A lower pose or path may exist, and only a few sorts of first reaction were searched. On a layer those were up to three sorts at what is left of the surface, and one attack on the inhibitor.", "known_errors": "Such calculations failed our test of whether they predict a measured selectivity. A kinetic rule, which we fixed beforehand, turned their energies into a call of growth on one surface, on the other, or with no selectivity. It was right for 22 of 50 published cases (44%), where always saying “no selectivity” is right for 25. Of the 25 selective cases it got 6 and had 3 backwards, and it called 9 of the other 25 selective. Where all the functionals agreed it was right for 19 of 38. On 24 further cases it got 11, as does that same guess. This tests the slabs, the energies and that rule together, and says nothing of any one energy's accuracy. The simpler comparisons of rates that are given here weren't tested themselves, and neither they nor the methods' agreement should be read as a forecast of whether or where a film grows. Each surface is one small, ideal patch, which is taken to stay as it is. A rate is that of the most reactive site that was found, however scarce, so a face with few such sites can seem as reactive as one with many. Steps, grain boundaries, dirt, later reactions, the precursor's decomposition in the gas and the growth of nuclei are left out, so a ratio of first steps' rates isn't a film's selectivity. This method's transition states missed our check against measurements: r²SCAN+rVV10 put 18 of 19, mostly of small molecules on silicon and metals, lower against the gas than experiments do, and was off by 0.38 eV on average (76% of their mean size, or 3.7 decades in a rate at 250 °C), and rev-vdW-DF2 by 0.30 eV (59%). A second check judged r²SCAN+rVV10's mean errors by pass marks that we fixed beforehand. Its measurements are mostly of small molecules, and its desorptions mostly of weakly bound ones, near 200 K. The 55 free-energy barriers to desorption from metals were 22% off, mostly too high, which passes, but is no better than guessing one value for all (rev-vdW-DF2 was 30% off, mostly too low, and misses). Without Au and Ag r²SCAN+rVV10's error is 32%, which would miss. The 31 on bare oxides and graphite were 18% off, which passes (rev-vdW-DF2 was 29% off, and misses). The 20 prefactors of desorption were 1.5 decades off, mostly too high, which only just passes, but is no better than guessing one value for all. The 16 free-energy barriers to a first reaction on metals were 26% off, mostly too low, which misses (rev-vdW-DF2 was 26% off, mostly too low, and misses). The 14 free-energy barriers to a layer's decomposition on metals were 51% off, mostly too high, which misses, and is no better than guessing one value for all (rev-vdW-DF2 was 50% off, and misses). The worst was four times too high, in a perfect layer that left its fragments no free site, and 3 more layers gave no value. The 10 chances that a precursor reacts at a collision were 4.2 decades off, too high in 8, which misses, and is no better than guessing one value for all (rev-vdW-DF2 was 4.0 decades off, too high in 8, and misses). About half of those references are our estimates from the dose that saturates a face, whereas the calculation is for its best site. The 12 chances that H₂ or CH₄ reacts at a collision with a metal were 1.6 decades off, too high in 12, which passes (rev-vdW-DF2 was 1.0 decades off, too high in 10, and passes). The 43 full layers' densities were 27% off, which misses. On metals the outcome was right for 42 of 43 molecules that react on heating, and 18 of 27 that leave whole, which misses. Another 5 of its slowest cases hadn't ended. No rate was checked for a precursor of Mo, Ru or Hf, on a native oxide, or for any precursor on a layer.", "definitions": "Energies are electronic ones, in eV, with no zero-point term. A binding energy, a top and a reaction energy count from the surface and the molecule apart, and are negative where they lie lower. A reaction's top is its highest saddle, or what stands in for one, and its products may lie higher still. Its barrier is that top above the whole molecule's bound state, as it's given. No barrier was searched between that state and the gas or a path's start, so the desorption barrier is taken as the binding's size. A reaction's values are those of the site where its path was followed, and its product may lie lower at another. A table of the fastest reaction's rates takes each method's own fastest at each temperature. But on a layer each reaction's way in from the gas was followed too, and gives the top where it's the harder step. A layer's loss counts from the intact layer, with any co-reactant apart. It's that of one of the better-held molecules, so a weaker one may go sooner, and the last ones later. A method that has no value for it is given r²SCAN+rVV10's in the fates. Those and the uptakes are a freshly dosed layer's, before any co-reactant. A star marks what is bound to the surface, and ·H a molecule or ligand that has taken up a hydrogen.", "rates": {"about": "Rates are by transition-state theory, from each named method's energies on r²SCAN+rVV10's structures, with a value for each temperature. The spread is the range of the methods' logarithms. rev-vdW-DF2 and optB88-vdW are close kin, so their agreement shows little. Gases are ideal, with their translation, rigid rotation, symmetry number and spin. Calculated vibrations are r²SCAN+rVV10's harmonic ones, of the whole molecule and of the surface's light atoms that it engages. A small imaginary one counts as real, and any under 50 cm⁻¹ is raised to that. Estimated vibrations come from a rule of ours, which turns a gas's rigid motions into soft vibrations and is fitted to calculated ones, so their prefactors are only typical ones. On 919 calculated states, most of them outside that fit, it misses the free energy's thermal part by 12% on average (about 13-fold in a rate at 280 °C), and by far more with bulky ligands, so it's shifted to match a like calculated state where there is one. For a bulky precursor that is bonded or reacting on an insulator's layer, that shift instead comes from fits of ours to how tightly its structure is held, made on about 4,000 calculated states. With each face left out in turn, they miss those states' thermal part by 5% on average (about threefold in a rate at 250 °C). They're less sure in the most crowded states, and at a top that is no saddle. On a conductor's layer the same fits are used, and are less sure, since they were made on insulators. They're corrected there by half of their mean miss on the clean face, for that precursor or else for others. Every site is taken to cover 0.2 nm², to match the calculated one, to ignore its neighbours and to trap each molecule that strikes it while it's empty. Desorption follows from that by detailed balance. “At once” marks a constant over kT/h, about 10¹³ s⁻¹, where this theory fails and no spread is given. A reaction's rate is how fast an unreacted site is converted for good, if that were its only reaction. A product can fall back until its by-product leaves, or until a further step uses it up, which is assumed to take a second. Only the time that a site spends unreacted is counted, so a rate can exceed that step's. A reaction with no barrier, whose product lies below the bound molecule, is taken straight from the gas, with no wait as that molecule, so its rate is an upper limit. A layer's group that leaves as a molecule counts as lost only once it's in the gas. An H atom that splits off an arriving molecule on a metal is assumed not to return. The rate includes the wait for a molecule, so it can't exceed the collisions, and methods that all reach that limit may still differ on the barrier. Tunnelling, other conformers and a weakly bound molecule's free gliding are left out, so the spread isn't the whole error. These are single steps on an ideal face, and not rates of growth.", "celsius": [150, 250, 350], "pressures_Pa": {"precursor": 10, "inhibitor": 100, "co-reactant": 100}}, "surfaces": {"Cu(111)": {"is": "bare Cu(111)", "work_function_eV": {"r²SCAN+rVV10": 4.93}}, "HfO₂": {"is": "amorphous HfO₂ with 6.7 OH per nm²", "note": "This is one patch of 1.2 nm² of one glass, whose sites differ from each other and from other patches'.", "slab's_band_edges_from_the_vacuum_eV": {"r²SCAN+rVV10": {"highest_filled": -5.69, "lowest_empty": -1.4}, "HSE06-D3(BJ)": {"highest_filled": -6.39, "lowest_empty": -1.07}}}}, "precursor_on_the_clean_surfaces": {"Cu(111)": {"cell": "0.88 nm², 64 atoms before the gas, 4×4 k-points and 540 eV", "doubts": ["Some of these results are doubtful; see the notes after them."], "whole_molecule": {"held_by": "5 bonds between its O and the face's Cu", "shortest_distances_Å": {"its O to the face's Cu": 1.96}, "its_most_stretched_bond": "N–O, by 22%", "bader_charge_of_the_bound_molecule_e": -1.46, "binding_energy_eV": {"r²SCAN+rVV10": -1.46, "rev-vdW-DF2": -0.7, "optB88-vdW": -1.02, "spread": "0.76 eV (52%)"}, "vibrations": "calculated", "desorption": {"log10_prefactor_per_second_at_250_C": 18.3, "log10_rate_constant_per_second": {"r²SCAN+rVV10": [1.0, 4.4, 6.6], "rev-vdW-DF2": [10.1, 11.7, 12.8], "optB88-vdW": [6.3, 8.6, 10.2], "spread": [9.1, 7.3, 6.2]}}}, "fastest_reaction_by_r²SCAN+rVV10_at_250_C": {"equation": "Hf(NO₃)₄ → HfN₄O₁₂*, with its ring open", "doubts": ["Some of these results are doubtful; see the notes after them."], "sort": "scission of its N–O bond", "bader_charge_of_the_gas's_atoms_at_its_end_e": -1.49, "reaction_energy_eV": {"r²SCAN+rVV10": -3.5, "rev-vdW-DF2": -2.69, "optB88-vdW": -3.04, "spread": "0.81 eV (23%)"}, "vibrations": "calculated", "notes_on_the_results": {"doubts": ["No barrier was found on the path to its product, so its rate is an upper limit.", "Its reaction energy is that of a lower form of the product, to which no way was calculated."]}}, "notes_on_the_results": {"doubts": ["The bound molecule has a bond far longer than in the gas (N–O, by 22%), so it's only loosely called whole."]}}, "HfO₂": {"cell": "1.19 nm², 105 atoms before the gas, 1×1 k-points and 540 eV", "doubts": ["Some of these results are doubtful; see the notes after them."], "whole_molecule": {"held_by": "1 bond between its Hf and the face's O, 1 bond between its O and the face's Hf and 3 hydrogen bonds between its O and the face's H", "shortest_distances_Å": {"its Hf to the face's O": 2.08, "its O to the face's Hf": 2.61, "its O to the face's H": 1.91}, "its_most_stretched_bond": "Hf–O, by 6%", "bader_charge_of_the_bound_molecule_e": -0.21, "binding_energy_eV": {"r²SCAN+rVV10": -2.53, "rev-vdW-DF2": -2.03, "optB88-vdW": -2.38, "HSE06-D3(BJ)": -2.46, "ωB97M-V": -2.56, "spread": "0.53 eV (21%)"}, "vibrations": "calculated", "desorption": {"log10_prefactor_per_second_at_250_C": 20.7, "log10_rate_constant_per_second": {"r²SCAN+rVV10": [-8.3, -2.8, 1.0], "rev-vdW-DF2": [-2.4, 2.0, 5.0], "optB88-vdW": [-6.6, -1.3, 2.2], "HSE06-D3(BJ)": [-7.5, -2.1, 1.5], "ωB97M-V": [-8.7, -3.1, 0.7], "spread": [6.3, 5.1, 4.3]}}}, "fastest_reaction_by_r²SCAN+rVV10_at_250_C": {"equation": "O–H* + Hf(NO₃)₄ → O–Hf(NO₃)₃* + HNO₃", "sort": "exchange of its NO₃ with the face's O–H", "lengths_at_its_top_Å": {"O–H, parting": 0.97, "H–O, forming": 1.98, "Hf–O, forming": 2.17}, "reaction_energy_with_the_by_product_in_the_gas_eV": {"r²SCAN+rVV10": -1.39, "rev-vdW-DF2": -1.08, "optB88-vdW": -1.32, "HSE06-D3(BJ)": -1.43, "ωB97M-V": -1.44, "spread": "0.36 eV (26%)"}, "desorption_barrier_of_the_by_product_eV": {"r²SCAN+rVV10": 0.4, "rev-vdW-DF2": 0.23, "optB88-vdW": 0.39, "HSE06-D3(BJ)": 0.26, "ωB97M-V": 0.46, "spread": "0.23 eV (58%)"}, "vibrations": "calculated", "log10_prefactor_per_second_at_250_C": 13.1}, "other_reactions": [{"equation": "Hf(NO₃)₄ → Hf(NO₃)₃* + NO₃* (one of its paths)", "doubts": ["Some of these results are doubtful; see the notes after them."], "r²SCAN+rVV10": {"reaction_energy_eV": -2.81}, "notes_on_the_results": {"doubts": ["At 250 °C its product mostly falls back.", "Its saddle is that of one stage of the reaction, and wasn't joined to the reactants and the product, so a higher one may lie on the way."]}}, {"equation": "Hf(NO₃)₄ → Hf(NO₃)₃* + NO₃* (one of its paths)", "notes_on_the_results": {"doubts": ["No path was found."]}}], "notes_on_the_results": {"doubts": ["The lowest pose, at -2.86 eV in r²SCAN+rVV10, has one of the molecule's own bonds open. It isn't taken as the bound molecule, as a reaction's path opens such a bond on its way. That can be easy, and a molecule that settles in that pose is held more firmly, and may face higher barriers, than is given.", "No result was reached for scission of its Hf–NO₃ bond, which might be fast."]}}}, "inhibitor_on_the_clean_surfaces": {"Cu(111)": {"cell": "0.88 nm², 64 atoms before the gas, 4×4 k-points and 540 eV", "whole_molecule": {"held_by": "1 bond between its O and the face's Cu", "shortest_distances_Å": {"its O to the face's Cu": 2.08}, "bader_charge_of_the_bound_molecule_e": -0.03, "binding_energy_eV": {"r²SCAN+rVV10": -0.67, "rev-vdW-DF2": -0.47, "optB88-vdW": -0.52, "spread": "0.20 eV (30%)"}, "vibrations": "calculated", "desorption": {"log10_prefactor_per_second_at_250_C": 16.1, "log10_rate_constant_per_second": {"r²SCAN+rVV10": [9.0, 10.4, 11.3], "rev-vdW-DF2": [11.4, 12.3, 12.9], "optB88-vdW": [10.8, 11.8, 12.5], "spread": [2.4, 1.9, 1.6]}}}, "fastest_reaction_by_r²SCAN+rVV10_at_250_C": {"equation": "AcOH → OAc* + H*, by O–H scission", "doubts": ["Some of these results are doubtful; see the notes after them."], "sort": "scission of its O–H bond", "lengths_at_its_top_Å": {"O–H, parting": 1.51}, "bader_charge_of_the_gas's_atoms_at_its_end_e": -0.95, "reaction_energy_eV": {"r²SCAN+rVV10": -1.16, "rev-vdW-DF2": -0.72, "optB88-vdW": -0.79, "spread": "0.44 eV (38%)"}, "vibrations": "calculated", "log10_prefactor_per_second_at_250_C": 13.1, "notes_on_the_results": {"doubts": ["By r²SCAN+rVV10 at 250 °C its H could return within a second, so its rate holds only if that H is carried off."]}}, "other_reactions": [{"equation": "AcOH → C₂H₃O₂* + H*, by C–H scission", "r²SCAN+rVV10": {"reaction_energy_eV": -0.23}}]}, "HfO₂": {"cell": "1.19 nm², 105 atoms before the gas, 1×1 k-points and 540 eV", "whole_molecule": {"held_by": "1 bond between its O and the face's Hf and 1 hydrogen bond between its H and the face's O", "shortest_distances_Å": {"its O to the face's Hf": 2.34, "its H to the face's O": 1.51}, "its_most_stretched_bond": "O–H, by 7%", "bader_charge_of_the_bound_molecule_e": -0.03, "binding_energy_eV": {"r²SCAN+rVV10": -1.33, "rev-vdW-DF2": -1.14, "optB88-vdW": -1.29, "HSE06-D3(BJ)": -1.31, "ωB97M-V": -1.31, "spread": "0.19 eV (14%)"}, "vibrations": "calculated", "desorption": {"log10_prefactor_per_second_at_250_C": 17.5, "log10_rate_constant_per_second": {"r²SCAN+rVV10": [2.5, 7.3], "rev-vdW-DF2": [4.8, 7.2, 8.9], "optB88-vdW": [3.0, 5.8, 7.7], "HSE06-D3(BJ)": [2.8, 5.6, 7.5], "ωB97M-V": [2.7, 5.6, 7.5]}}}, "fastest_reaction_by_r²SCAN+rVV10_at_250_C": {"equation": "OH* + AcOH → OAc* + H₂O", "sort": "condensation of its O–H with the face's O–H group", "lengths_at_its_top_Å": {"O–H, parting": 1.2, "H–O, forming": 1.23, "Hf–O, forming": 2.49}, "reaction_energy_with_the_by_product_in_the_gas_eV": {"r²SCAN+rVV10": -0.66, "rev-vdW-DF2": -0.55, "optB88-vdW": -0.63, "HSE06-D3(BJ)": -0.63, "ωB97M-V": -0.67, "spread": "0.12 eV (18%)"}, "desorption_barrier_of_the_by_product_eV": {"r²SCAN+rVV10": 0.53, "rev-vdW-DF2": 0.41, "optB88-vdW": 0.46, "HSE06-D3(BJ)": 0.51, "ωB97M-V": 0.46, "spread": "0.12 eV (23%)"}, "vibrations": "calculated and estimated", "log10_prefactor_per_second_at_250_C": 13.1}, "other_reactions": [{"equation": "AcOH → OAc* + H*, by O–H scission", "r²SCAN+rVV10": {"reaction_energy_eV": -1.57}, "notes_on_the_results": {"doubts": ["No barrier was found.", "At 250 °C its product mostly falls back."]}}]}}, "inhibitor_layers": {"Cu(111)": {"form": "a layer of C₂H₃O₂ from AcOH, held by O–Cu bonds (AcOH → C₂H₃O₂* + ½ H₂)", "molecules_in_the_cell": 10, "molecules_per_nm2": 6.7, "height_Å": 4.5, "bonds_to_the_face": {"O–Cu": {"for_each_molecule": 2.2, "mean_Å": 2.01}}, "share_of_the_face_hidden_from_above": 0.97, "widest_opening_from_above_Å": 0.6, "widest_opening_with_one_missing_Å": 2.1, "energy_of_adding_the_first_eV": {"r²SCAN+rVV10": -0.81, "rev-vdW-DF2": -0.52, "optB88-vdW": -0.62, "spread": "0.29 eV (36%)"}, "loss_by_heat": {"equation": "C₂H₃O₂* → C₂H₃O* + O*", "doubts": ["An acid's layer on a metal may also decompose by C–H scission, which wasn't searched, and so may go far sooner than this.", "Some of these results are doubtful; see the notes after them."], "reaction_energy_eV": {"r²SCAN+rVV10": 2.23, "rev-vdW-DF2": 2.28, "optB88-vdW": 2.32, "spread": "0.09 eV (4%)"}, "vibrations": "calculated and estimated", "log10_rate_of_crossing_its_top_per_molecule_per_second": {"r²SCAN+rVV10": [-14.0, -8.8, -5.3], "rev-vdW-DF2": [-14.0, -8.8, -5.3], "optB88-vdW": [-14.5, -9.2, -5.6], "spread": [0.5, 0.4, 0.3]}, "notes_on_the_results": {"doubts": ["By r²SCAN+rVV10 at 250 °C its product mostly falls back, so its rate of crossing is an upper limit on its decomposing by this path.", "In C₂H₃O₂* → C₂H₃O* + O* nothing was followed to the gas. Its products lie where the path ended, which may be far above their lowest places. So the molecule may decompose nearly as fast as it crosses that top.", "At the top of C₂H₃O₂* → CH₃* + CO₂ one of the face's Cu atoms is pulled 3.0 Å out of it. The top's energy includes that, so it isn't the reaction's on a flat face."]}}, "loss_by_H₂O": {"equation": "C₂H₃O₂* + H₂O → AcOH + OH*", "doubts": ["Some of these results are doubtful; see the notes after them."], "reaction_energy_with_the_by_product_in_the_gas_eV": {"r²SCAN+rVV10": 0.68, "rev-vdW-DF2": 0.58, "optB88-vdW": 0.72, "spread": "0.14 eV (21%)"}, "vibrations": "calculated", "log10_rate_per_molecule_per_second": {"r²SCAN+rVV10": [-0.4, 0.9, 1.3], "rev-vdW-DF2": [-1.0, -0.6, -0.3], "optB88-vdW": [-1.1, -0.4, -0.1], "spread": [0.7, 1.5, 1.6]}, "notes_on_the_results": {"doubts": ["This is of H₂O's binding. The face has rearranged under the bound molecule, in that 2 of its Cu–O bonds parted. The binding includes that, and no barrier to it was searched for."]}}}, "HfO₂": {"height_Å": 2.2, "bonds_to_the_face": {"C–Hf": {"for_each_molecule": 0.2, "mean_Å": 2.74}, "O–Hf": {"for_each_molecule": 2.4, "mean_Å": 2.26}}, "share_of_the_face_hidden_from_above": 0.95, "widest_opening_with_one_missing_Å": 1.4, "energy_of_adding_the_first_eV": {"r²SCAN+rVV10": -0.66, "rev-vdW-DF2": -0.55, "optB88-vdW": -0.63, "HSE06-D3(BJ)": -0.63, "ωB97M-V": -0.67, "spread": "0.12 eV (18%)"}, "loss_by_H₂O": {"equation": "C₂H₃O₂* + H₂O → AcOH + OH*", "doubts": ["Where a top has no imaginary vibration, its softest one is taken as the reaction's.", "Some of these results are doubtful; see the notes after them."], "reaction_energy_with_the_by_product_in_the_gas_eV": {"r²SCAN+rVV10": 0.88, "rev-vdW-DF2": 0.72, "optB88-vdW": 0.86, "ωB97M-V": 0.97}, "vibrations": "calculated", "log10_rate_per_molecule_per_second": {"r²SCAN+rVV10": [-5.6, -4.2, -3.2], "rev-vdW-DF2": [-6.4, -4.9, -3.8], "optB88-vdW": [-5.7, -4.3, -3.3], "HSE06-D3(BJ)": [-6.5, -5.0, -3.9], "ωB97M-V": [-6.0, -4.5, -3.5], "spread": [0.9, 0.7]}, "notes_on_the_results": {"doubts": ["Another proposed path, which might be lower, came to nothing in DFT.", "Its top has no imaginary vibration among the atoms that were moved, so it's very flat, or needs more of the face to move.", "The layer is crowded, in that its weakest molecule gains 0.8 eV less than a lone one in r²SCAN+rVV10. Any one molecule's loss can relieve that, so a fast loss may only thin the layer."]}}, "notes_on_the_results": {"doubts": ["At 200 °C, with the inhibitor at 100 Pa and what it gives off at 0.1 Pa, this layer's free energy is about 0.3 eV a cell above that of a layer of 7 molecules, by r²SCAN+rVV10 and a lone molecule's thermal terms. So it would fill only with more of the inhibitor, or less of that gas."]}}}, "precursor_on_a_full_layer": {"Cu(111)": {"cell": "1.48 nm², with 178 atoms in the slab and its layer, 2×2 k-points and a cutoff of 540 eV", "not_searched": ["The products of an attack at the O that anchors the inhibitor, with a ligand going to the face's Cu didn't keep their bonds as DFT relaxed them."], "whole_molecule": {"held_by": "no bond or hydrogen bond, going by distances", "shortest_distances_Å": {"its O to an inhibitor's H": 2.61}, "height_of_its_Hf_above_the_undisturbed_layer's_highest_heavy_atom_Å": 3.9, "bader_charge_of_the_bound_molecule_e": -0.32, "binding_energy_eV": {"r²SCAN+rVV10": -0.63, "rev-vdW-DF2": -0.58, "optB88-vdW": -0.79, "spread": "0.21 eV (33%)"}, "vibrations": "estimated", "desorption": {"log10_prefactor_per_second_at_250_C": 17.7, "log10_rate_constant_per_second": {"r²SCAN+rVV10": [11.4, 12.6, "at once"], "rev-vdW-DF2": [12.1, "at once", "at once"], "optB88-vdW": [9.6, 11.2, 12.2], "spread": [2.5, null, null]}}}, "fastest_reaction_by_r²SCAN+rVV10_at_250_C": {"equation": "Hf(NO₃)₄ → HfN₄O₁₂*, with its ring open, where the product has changes beyond this equation (1 O parted from the Hf)", "doubts": ["Some of these results are doubtful; see the notes after them."], "sort": "scission of its N–O bond", "lengths_at_its_top_Å": {"N–O, parting": 1.58}, "reaction_energy_eV": {"r²SCAN+rVV10": -1.22, "rev-vdW-DF2": -0.65, "optB88-vdW": -1.03, "spread": "0.57 eV (47%)"}, "vibrations": "estimated", "log10_prefactor_per_second_at_250_C": 10.4, "notes_on_the_results": {"doubts": ["Its saddle wasn't followed down to the reactants and the products.", "The search moved inhibitors by up to 2.5 Å across the face, and the energies include that. No barrier to those moves was calculated, so the layer may block more than this shows."]}}}}, "precursor_on_a_layer_with_one_molecule_missing": {"Cu(111)": {"cell": "1.48 nm², with 171 atoms in the slab and its layer, 2×2 k-points and a cutoff of 540 eV", "whole_molecule": {"held_by": "no bond or hydrogen bond, going by distances", "shortest_distances_Å": {"its O to the face's Cu": 2.72}, "height_of_its_Hf_above_the_undisturbed_layer's_highest_heavy_atom_Å": 2.3, "bader_charge_of_the_bound_molecule_e": -0.3, "binding_energy_eV": {"r²SCAN+rVV10": -0.87, "rev-vdW-DF2": -0.62, "optB88-vdW": -0.95, "spread": "0.33 eV (38%)"}, "vibrations": "estimated", "desorption": {"log10_prefactor_per_second_at_250_C": 17.7, "log10_rate_constant_per_second": {"r²SCAN+rVV10": [8.6, 10.3, 11.5], "rev-vdW-DF2": [11.5, 12.7, "at once"], "optB88-vdW": [7.6, 9.6, 10.9], "spread": [3.9, 3.1, null]}}}, "fastest_reaction_by_r²SCAN+rVV10_at_250_C": {"equation": "Hf(NO₃)₄ → HfN₄O₁₂*, with its ring open, where the product has changes beyond this equation (1 NO₂ parted from the Hf)", "doubts": ["Some of these results are doubtful; see the notes after them."], "sort": "scission of its N–O bond", "lengths_at_its_top_Å": {"N–O, parting": 1.71}, "vibrations": "estimated", "log10_prefactor_per_second_at_250_C": 10.4, "notes_on_the_results": {"doubts": ["The search moved inhibitors by up to 3.9 Å across the face, and the energies include that. No barrier to those moves was calculated, so the layer may block more than this shows."]}}}, "HfO₂": {"cell": "1.19 nm², with 140 atoms in the slab and its layer, 1×1 k-points and a cutoff of 540 eV", "doubts": ["Some of these results are doubtful; see the notes after them."], "whole_molecule": {"held_by": "bonding of its Hf to an inhibitor's O", "shortest_distances_Å": {"its Hf to an inhibitor's O": 2.12}, "height_of_its_Hf_above_the_undisturbed_layer's_highest_heavy_atom_Å": 1.8, "bader_charge_of_the_bound_molecule_e": -0.15, "binding_energy_eV": {"r²SCAN+rVV10": -1.64, "rev-vdW-DF2": -1.36, "optB88-vdW": -1.63, "HSE06-D3(BJ)": -1.52, "ωB97M-V": -1.7, "spread": "0.34 eV (21%)"}, "vibrations": "estimated", "desorption": {"log10_prefactor_per_second_at_250_C": 19.0, "log10_rate_constant_per_second": {"r²SCAN+rVV10": [1.0, 4.5, 6.8], "rev-vdW-DF2": [4.3, 7.2, 9.1], "optB88-vdW": [1.1, 4.6, 6.9], "HSE06-D3(BJ)": [2.4, 5.6, 7.7], "ωB97M-V": [0.3, 3.9, 6.3], "spread": [4.0, 3.3, 2.8]}}}, "other_reactions": [{"equation": "Hf(NO₃)₄ → Hf(NO₃)₃* + NO₃*", "doubts": ["Some of these results are doubtful; see the notes after them."], "notes_on_the_results": {"doubts": ["At 250 °C its product mostly falls back.", "Its saddle wasn't followed down to the reactants and the products.", "Other bonds changed too, or an inhibitor was pushed up, and the energies include that."]}}], "notes_on_the_results": {"doubts": ["Other bonds changed too, or an inhibitor was pushed up, and the energies include that."]}}}, "comparison": {"about": "These are calculated steps on ideal slabs, and no forecast of whether or where a film grows, even where the methods agree. A rule that we built on such steps called 22 of 50 published cases of selective deposition rightly (44%), where always saying “no selectivity” gets 25. What follows comes from the same states as the rates above. The precursor's uptake is how often an empty site gains it for at least a second. Where the bound molecule stays that long, every collision is assumed to count, less any that a calculated saddle before that state turns back. Otherwise it's the collisions times the chance of its likeliest reaction that leaves its central atom there. It has a range where a product can fall back or carry that atom off, or where the whole molecule, if it ignored its neighbours, would fill most sites but leaves within a second, as the further step that uses that state up takes a second or no time. Where r²SCAN+rVV10 has a by-product leave within that second, its calculated exit is the further step, and gives no range. By our own criterion the inhibitor stays where a lone molecule takes the layer's form within 100 s at 100 Pa, and then can't return to the gas within a second. A form that loses an H to a metal, or an acidic one to a bare metallic nitride's N or a metal's adsorbed O (whose hop to the metal is assumed), stays instead unless it's over 0.2 eV uphill in free energy, with that H adsorbed or gone as H₂ at 0.1 Pa, and always where we lack the H's energy. The layer is then taken to be complete, unless heat removes one of its molecules, or takes one over the top of a scission on a metal (other than a β hydrogen's), within a second, which may only thin it, and the precursor then has no rate. Nor has it where a form that wouldn't last crosses such a top, or loses one of two fragments other than H, sooner than it returns to the gas. Otherwise, where no form stays the surface is taken to be clean, though a few molecules may still break there, and where only another form does, whose layer wasn't calculated, the precursor has no rate. A layer is full by our own cut-off on what a further molecule gains, and a missing molecule's site is as it was before the inhibitor came. Further bonds, cross-links and reactions of a molecule's leftover ligands are left out, and only a few sorts of loss were searched. A form that has given off a by-product is assumed not to return, though on a hydroxylated oxide it might, by taking a neighbouring OH's proton.", "the_inhibitor's_fate": {"Cu(111)": {"note": "These leave out a possible way of decomposing, which wasn't searched.", "r²SCAN+rVV10": ["stays", "stays", "stays"], "rev-vdW-DF2": ["stays", "stays", "stays but may not fill its layer"], "optB88-vdW": ["stays", "stays", "stays"]}, "HfO₂": {"note": "These leave out its decomposition, which has no calculated rate.", "r²SCAN+rVV10": ["stays but may not fill its layer", "stays but may not fill its layer", "stays but may not fill its layer"], "rev-vdW-DF2": ["stays but may not fill its layer", "stays but may not fill its layer", "stays but may not fill its layer"], "optB88-vdW": ["stays", "stays", "stays"], "HSE06-D3(BJ)": ["stays but may not fill its layer", "stays but may not fill its layer", "stays but may not fill its layer"], "ωB97M-V": ["stays but may not fill its layer", "stays but may not fill its layer", "stays"]}}, "log10_of_the_precursor's_uptake_on_Cu(111)_over_that_on_HfO₂": {"without the inhibitor": {"r²SCAN+rVV10": [0.0, 0.0, 0.0], "rev-vdW-DF2": [0.0, 0.0, 0.1], "optB88-vdW": [0.0, 0.0, 0.0], "spread": [0.0, 0.0, 0.1]}}, "at_250_C": {"the inhibitor": "By r²SCAN+rVV10, on Cu(111) the inhibitor stays, and on HfO₂ it stays but may not fill its layer. On Cu(111) the layer's form lasts only if the H that it loses is carried off. On Cu(111) H₂O removes a better-held molecule of the layer in about 10^-1 s (C₂H₃O₂* + H₂O → AcOH + OH*, +0.7 eV). What that leaves can differ from the calculated gap. On Cu(111) the layer may decompose far sooner than calculated, by a scission that wasn't searched. On HfO₂ the full layer's free energy is about 0.3 eV a cell above that of 7 of its 8 molecules, with its by-product at 0.1 Pa, so it may not fill. On HfO₂ no rate is given for the layer's loss by heat. The film's own surface is like HfO₂, so in this model further doses of the inhibitor would fare on the film as they do there.", "without the inhibitor": "By r²SCAN+rVV10, on Cu(111) the precursor is taken up by reacting (Hf(NO₃)₄ → HfN₄O₁₂*, with its ring open), at about 10^4 s⁻¹. On Cu(111) DFT didn't search for a barrier on the way to that path's start, so the rate may be too high. On HfO₂ the precursor binds by 2.5 eV and stays, and is assumed to be taken up at every collision, which is an upper limit, as any barrier on its way in is left out. Its calculated uptake is within tenfold on the two by all 3 methods. It's over 1 s⁻¹ on both by all 3 methods."}}, "run_times": {"about": "Measured hours of all the calculations that this pair draws on, most of which other records share. A card is a GPU.", "programs": ["dft", "dft", "PET-MAD-S 1.6.0", "dft-python", "simple-dftd3 1.7"], "r²SCAN+rVV10": {"core_hours": 1537.85, "card_hours": 0.11}, "rev-vdW-DF2": {"core_hours": 237.16}, "optB88-vdW": {"core_hours": 201.86}, "HSE06-D3(BJ)": {"core_hours": 130.6, "card_hours": 0.16}, "ωB97M-V": {"core_hours": 416.08, "card_hours": 0.32}, "searches, and other runs": {"core_hours": 1091.51, "card_hours": 0.46}}}